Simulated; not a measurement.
{"formula": "K3ReClF6", "space_group": "P4/mbm", "property": "magnetic ground state among collinear orders", "method": {"name": "r²SCAN", "program": "dft", "known_error": "On insulators without a U in our tests, it told rightly whether a magnet has a net moment or is an antiferromagnet in 124 of 135, missed measured ordered moments by 0.4 μB on average, and gave an order to 9 of 22 that really have none. Its competing phases and elements may have used one too. Put on one zero, their energies agreed within 0.13 meV per atom in nine of ten, but about one magnetic run in fifty ended in another state."}, "notes": ["The moments are spins alone, and a site's is that within a sphere whose radius is about 0.4 of its atom's shortest bond. That holds only a third to three quarters of a 4d or 5d ion's spin.", "A label such as F1 counts that element's sites, in the structure's order.", "The values with spin–orbit coupling rest on a further run, with no atom moved and the spins started along c. All the others leave it out.", "With spin–orbit coupling a gap in r²SCAN is usually too narrow, so it needn't be nearer the real one than the gap without.", "The magnetic orders were compared without spin–orbit coupling, which is strong on Re, and can change which is lowest."], "caution": "Some of these results are doubtful; see the notes after them.", "structure": {"cell": {"a": 8.187, "c": 5.991}, "sites": [["K", "2a", 0, 0, 0], ["K", "4h", 0.178, 0.678, 0.5], ["Re", "2d", 0, 0.5, 0], ["Cl", "2b", 0, 0, 0.5], ["F", "4g", 0.1693, 0.6693, 0], ["F", "8k", 0.3859, 0.8859, 0.2427]], "relaxed_in": "r²SCAN", "starting_structure": "a calculated one from the Materials Project"}, "values": {"magnetic_order": "ferromagnetic", "kind_of_order_is_decided_in_this_method": false, "net_moment_μB_per_formula_unit": 3.0, "magnetisation_T": 0.17, "site_moments_μB": {"Re": 1.47, "F1": 0.07, "F2": 0.07}, "with_spin_orbit": {"sizes_of_spin_moments_μB": {"Re": 1.44}, "net_spin_moment_μB_per_formula_unit": 2.95}, "without_it_on_the_same_k_points": {"sizes_of_spin_moments_μB": {"Re": 1.47}, "net_spin_moment_μB_per_formula_unit": 3.0}, "list_of_orders": [{"order": "spins opposed in none of the Re–Re pairs at 5.79 Å and all at 5.99 Å", "energy_meV_per_magnetic_atom": -0.5}, {"order": "spins opposed in half of the Re–Re pairs at 5.79 Å and all at 5.99 Å", "energy_meV_per_magnetic_atom": -0.4}, {"order": "spins opposed in all of the Re–Re pairs at 5.79 Å and all at 5.99 Å", "energy_meV_per_magnetic_atom": -0.3}, {"order": "parallel spins", "energy_meV_per_magnetic_atom": 0}]}, "ground_state": {"method": "r²SCAN", "program": "dft", "energy_above_hull_meV_per_atom": 22}, "notes_on_the_results": {"notes": ["By their coarse meshes of k-points, the list's energies can be several meV off.", "The lowest orders that were compared lie within 1 meV per magnetic atom of each other, so in this method the crystal would order only below about 10 K, if at all, unless other pairs of spins couple more strongly.", "The magnetic order is undecided, since the lowest states are too close to rank with confidence. One of them has opposed spins and no net moment, and the values are for another.", "No state is clearly lower than this one, of those found from seven collinear starts. The list's distances and energies, per Re, are from rougher runs with fewer k-points, on the structure relaxed from parallel spins. With the full k-points, and relaxed only where that promised a gain, the best other state lies 0.4 meV per Re lower. That is so slight that parallel spins are shown by convention. The gap depends on the order: in r²SCAN and on the same k-points, another state, with opposed spins and no net moment, has a gap that is 0.06 eV wider. The list leaves out further states, from +0.1 up.", "Without a U, the gap in r²SCAN of a compound with moments on an open d shell can be several times too narrow."]}}